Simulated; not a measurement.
{"material": "amorphous SiO₂/largely crystalline HfO₂ with an oxide layer of 50% B and 50% In", "family": "dipole layers between amorphous silica and largely crystalline hafnia", "design": {"dopant": "B", "codopant": "In", "share": 50}, "added_cations_1e14_per_cm2": {"B": 3.63, "In": 3.63}, "method": "Learned potentials made this structure. NEP89 quenched the two films, and PET-MAD relaxed them, and then, with every mass set to 25 u, melted the middle of the stack at 5000 K, held it at 3200 K for 4.5 ps, cooled it to 1400 K in 9 ps and then to 100 K, and relaxed it. r²SCAN at 500 eV (PAW, Γ point, dipole correction) then relaxed it for up to 12 steps, towards 0.12 eV/Å. Atoms tagged 0 stayed where the potentials put them, and those tagged 2 moved as one body. The undoped stacks' and crystalline oxides' values were calculated beforehand in the DFT code, with the same PAW files. A threshold shift is the vacuum step of a blank, which is the same stack with a layer of HfO₂, less this stack's.", "check_against_measurements": "This method missed its check: for six elements, differences between mean shifts were 0.32 V off, where 0.25 was allowed and predicting no change gives 0.44. That supports a large change's direction, and not its size. The other quantities are unchecked. No measured shift was compared for B. No measured shift was compared for In.", "limits": "There is no silicon channel, gate metal or fixed charge, and the layer was put at the interface by hand. The potentials have no explicit long-range electrostatics. PET-MAD's energies favour large dipoles more than r²SCAN's do, so it probably exaggerates differences between layers. The slab's free faces can set its gap. The melt's height is fixed by an assumed volume for each oxide, which the added thickness mostly repeats.", "note": "This is one small glass. Its step scatters from glass to glass by 0.6 to 1.2 V, depending on the layer, so only the mean of many is a prediction. A state's shares are as the DFT code divides it among the atoms, and another division would give other shares.", "zero_of_the_shifts": "The blank only adds HfO₂ to HfO₂, which should shift nothing, yet its vacuum step lies 0.26 ± 0.05 V from that of the stack with no layer, for an unknown cause. So the zero of these shifts is unsure by about that much, and those from the blank were mostly more negative than the measured ones. This layer's mean shift is negative from the blank and positive from the stack with no layer, so the calculation doesn't show which way it moves a threshold.", "threshold_shift_of_all_cells_V": {"mean": -0.071, "standard_error": 0.074, "cells": 126, "mean_from_the_stack_with_no_layer": 0.189}, "r2SCAN": {"vacuum_step_hafnia_less_silica_eV": -0.614, "slab_gap_eV": 1.5, "highest_filled_state_shares": {"O": 0.96, "Si": 0.0, "Hf": 0.04, "In": 0.0, "B": 0.0}, "lowest_empty_state_shares": {"O": 0.44, "Si": 0.01, "Hf": 0.04, "In": 0.49, "B": 0.02}, "threshold_shift_V": -1.244, "largest_force_left_eV_per_angstrom": 0.708, "dopants": {"B": {"effective_coordination_number": 2.95, "oxygen_bond_angstrom": 1.377, "share_of_its_oxygens_on_Si": 0.08, "share_of_its_oxygens_on_Hf": 0.75}, "In": {"effective_coordination_number": 4.34, "oxygen_bond_angstrom": 2.105, "share_of_its_oxygens_on_Si": 0.39, "share_of_its_oxygens_on_Hf": 0.67}}, "Si_O_Si_bridges": 44, "oxygens_on_one_Si": 8, "O_O_bonds": 0}, "structure_from_the_learned_potentials": {"cell_angstrom": [10.5, 10.5, 29.0], "elements": "O O Si O Si O O O O O Si Si O O O O O O O Si O O Si O O O O O Si O O O O Si O Si O Si O O Si O O O Si O O O Si O Si Si Si Si Si O O O O O O O O O Si Si Si Si O Si O Si Hf O O O Hf Hf O O O O O O Hf Hf O O O O O O O O O O O O O O O Hf Hf O O Hf Hf O O Hf Hf O O O Hf O O Hf Hf Hf O Hf O O O O O Hf O O Hf Hf O Hf O O O O Hf Hf O O Hf Hf O O In O O B O O B O In O O In O B O In O B", "tags": "00010011011110000011101100110101000001010110010010111111110011111000000011221221212122212111122122222211211112222122112211212112221121111212111211111111111111111111", "positions_angstrom": [[3.497, 2.172, 6.45], [4.709, 10.22, 8.777], [0.591, 2.062, 8.812], [7.366, 2.535, 9.391], [2.102, 1.363, 6.46], [1.678, 7.81, 5.352], [0.814, 2.081, 10.429], [2.795, 2.126, 12.292], [9.574, 1.588, 8.468], [8.486, 0.606, 10.765], [7.058, 4.037, 9.844], [8.686, 4.225, 12.137], [5.85, 4.23, 10.904], [1.025, 2.388, 5.795], [9.637, 4.157, 6.543], [4.038, 8.484, 6.004], [7.383, 0.137, 8.419], [5.687, 0.768, 6.61], [4.873, 7.63, 10.955], [5.854, 4.51, 12.486], [0.19, 5.94, 10.086], [10.448, 8.305, 9.085], [4.459, 1.026, 9.748], [8.409, 4.589, 10.559], [1.365, 6.654, 7.733], [8.922, 6.267, 8.164], [8.507, 7.382, 10.614], [2.371, 7.943, 9.994], [2.509, 8.99, 6.11], [9.488, 9.134, 12.301], [2.26, 10.498, 5.585], [2.934, 0.738, 10.116], [4.19, 7.248, 8.381], [8.236, 1.189, 9.287], [9.948, 6.637, 5.817], [6.011, 10.142, 7.751], [7.526, 5.428, 6.123], [3.718, 7.019, 9.966], [5.747, 3.474, 6.525], [4.457, 8.271, 13.584], [4.978, 2.168, 7.064], [7.385, 4.886, 12.948], [7.14, 3.574, 15.446], [4.911, 2.234, 8.708], [9.001, 5.64, 6.672], [6.93, 7.997, 12.563], [5.216, 6.1, 6.485], [1.629, 1.094, 8.009], [1.923, 1.199, 11.264], [0.963, 3.523, 8.172], [5.382, 7.515, 12.493], [9.608, 6.933, 9.495], [8.464, 1.147, 12.301], [4.388, 1.818, 12.683], [8.518, 7.838, 12.173], [3.215, 5.605, 10.584], [5.131, 5.912, 12.973], [4.385, 0.782, 13.911], [6.573, 4.87, 8.578], [2.074, 9.091, 7.663], [7.307, 0.416, 13.177], [5.099, 1.318, 11.245], [1.332, 10.366, 11.94], [5.06, 3.255, 13.146], [0.118, 10.075, 12.995], [6.244, 4.941, 6.971], [4.938, 7.596, 7.013], [1.471, 7.997, 8.658], [6.199, 8.6, 7.285], [1.042, 6.544, 6.134], [1.518, 5.007, 5.85], [0.704, 3.779, 6.57], [9.91, 9.223, 19.484], [1.68, 5.452, 19.936], [6.481, 6.489, 21.833], [9.981, 3.966, 21.643], [6.359, 4.1, 19.517], [8.231, 5.373, 22.125], [8.227, 9.252, 23.579], [8.023, 5.309, 19.953], [6.481, 3.964, 21.641], [0.84, 8.138, 18.32], [2.981, 6.488, 21.834], [10.266, 2.873, 18.355], [4.73, 5.374, 22.125], [1.229, 0.126, 22.111], [8.234, 6.814, 23.645], [8.45, 8.013, 18.651], [9.98, 1.245, 21.825], [1.758, 4.183, 17.778], [8.697, 0.242, 19.832], [9.162, 6.856, 13.266], [4.676, 5.101, 20.043], [4.728, 9.253, 23.582], [4.731, 6.813, 23.648], [4.522, 6.304, 15.95], [6.478, 9.217, 21.629], [4.729, 4.0, 23.594], [9.981, 6.491, 21.823], [4.728, 1.558, 23.639], [9.981, 9.22, 21.627], [6.481, 7.963, 23.215], [4.506, 9.915, 15.416], [6.682, 5.057, 17.814], [2.981, 9.214, 21.628], [8.383, 6.115, 18.156], [1.69, 6.371, 18.118], [8.965, 2.286, 16.165], [1.436, 6.662, 16.035], [1.23, 5.374, 22.124], [9.981, 7.961, 23.21], [1.231, 4.0, 23.596], [1.23, 1.557, 23.642], [0.746, 9.599, 14.373], [2.981, 7.963, 23.216], [2.98, 1.24, 21.823], [6.478, 9.613, 15.037], [5.651, 1.092, 18.417], [9.981, 2.707, 23.223], [6.48, 2.706, 23.221], [9.695, 10.032, 17.468], [10.271, 6.176, 14.726], [8.229, 3.999, 23.597], [8.675, 10.008, 14.95], [2.979, 3.964, 21.64], [4.556, 0.184, 19.767], [9.739, 7.785, 15.921], [4.729, 0.124, 22.109], [1.226, 6.812, 23.645], [6.48, 1.241, 21.827], [8.848, 1.4, 18.047], [3.039, 3.896, 19.537], [8.23, 1.558, 23.643], [2.637, 0.344, 18.856], [1.124, 10.257, 19.965], [5.182, 8.434, 16.906], [2.29, 2.115, 19.385], [1.229, 9.252, 23.581], [0.888, 8.996, 16.298], [8.23, 0.127, 22.11], [7.275, 2.376, 18.88], [7.51, 6.943, 16.386], [7.976, 8.936, 16.554], [2.98, 2.706, 23.219], [9.898, 1.037, 13.044], [7.186, 0.15, 17.488], [1.371, 5.426, 11.572], [4.772, 2.938, 18.745], [3.574, 6.966, 17.993], [0.378, 4.022, 18.072], [4.329, 0.65, 17.01], [10.23, 5.283, 17.997], [8.485, 3.47, 15.668], [10.187, 4.481, 12.627], [3.067, 7.004, 14.568], [9.333, 4.574, 15.457], [8.152, 2.7, 12.253], [6.342, 5.384, 15.742], [1.545, 6.173, 13.495], [7.499, 10.23, 14.342], [2.855, 8.812, 15.652], [1.127, 2.042, 15.676], [1.656, 0.217, 17.125], [4.467, 7.308, 17.023]]}, "structure_after_r2SCAN": {"cell_angstrom": [10.5, 10.5, 29.0], "elements": "O O Si O Si O O O O O Si Si O O O O O O O Si O O Si O O O O O Si O O O O Si O Si O Si O O Si O O O Si O O O Si O Si Si Si Si Si O O O O O O O O O Si Si Si Si O Si O Si Hf O O O Hf Hf O O O O O O Hf Hf O O O O O O O O O O O O O O O Hf Hf O O Hf Hf O O Hf Hf O O O Hf O O Hf Hf Hf O Hf O O O O O Hf O O Hf Hf O Hf O O O O Hf Hf O O Hf Hf O O In O O B O O B O In O O In O B O In O B", "tags": "00010011011110000011101100110101000001010110010010111111110011111000000011221221212122212111122122222211211112222122112211212112221121111212111211111111111111111111", "positions_angstrom": [[3.497, 2.172, 6.45], [4.709, 10.22, 8.777], [0.591, 2.062, 8.812], [7.404, 2.55, 9.425], [2.102, 1.363, 6.46], [1.678, 7.81, 5.352], [0.83, 2.102, 10.434], [2.774, 2.068, 12.316], [9.574, 1.588, 8.468], [8.507, 0.56, 10.746], [7.035, 4.04, 9.849], [8.62, 4.211, 12.185], [5.802, 4.134, 10.891], [1.025, 2.388, 5.795], [9.637, 4.157, 6.543], [4.038, 8.484, 6.004], [7.383, 0.137, 8.419], [5.687, 0.768, 6.61], [4.925, 7.584, 10.861], [5.755, 4.412, 12.456], [0.114, 5.927, 10.122], [10.448, 8.305, 9.085], [4.453, 1.021, 9.735], [8.301, 4.68, 10.655], [1.365, 6.654, 7.733], [8.922, 6.267, 8.164], [8.474, 7.459, 10.524], [2.365, 7.877, 10.002], [2.509, 8.99, 6.11], [9.609, 8.981, 12.361], [2.26, 10.498, 5.585], [2.928, 0.729, 10.11], [4.19, 7.248, 8.381], [8.236, 1.189, 9.287], [9.948, 6.637, 5.817], [6.011, 10.142, 7.751], [7.526, 5.428, 6.123], [3.73, 6.979, 9.918], [5.747, 3.474, 6.525], [4.536, 8.181, 13.472], [4.978, 2.168, 7.064], [7.26, 4.776, 13.076], [7.336, 3.076, 15.344], [4.911, 2.234, 8.708], [9.001, 5.64, 6.672], [7.002, 7.869, 12.546], [5.216, 6.1, 6.485], [1.629, 1.094, 8.009], [1.914, 1.17, 11.253], [0.963, 3.523, 8.172], [5.45, 7.453, 12.376], [9.598, 6.949, 9.467], [8.424, 1.137, 12.256], [4.368, 1.718, 12.679], [8.582, 7.735, 12.111], [3.283, 5.509, 10.427], [5.038, 5.847, 12.814], [4.391, 0.631, 13.855], [6.573, 4.87, 8.578], [2.074, 9.091, 7.663], [7.295, 0.355, 13.113], [5.092, 1.283, 11.238], [1.304, 10.335, 11.908], [4.993, 3.179, 13.168], [0.108, 10.084, 12.991], [6.244, 4.941, 6.971], [4.938, 7.596, 7.013], [1.471, 7.997, 8.658], [6.199, 8.6, 7.285], [1.042, 6.544, 6.134], [1.518, 5.007, 5.85], [0.704, 3.779, 6.57], [10.241, 8.84, 19.298], [1.955, 5.074, 19.656], [6.79, 6.164, 21.571], [10.29, 3.641, 21.382], [6.641, 3.863, 19.28], [8.54, 5.048, 21.864], [8.536, 8.927, 23.317], [8.322, 5.071, 19.657], [6.79, 3.639, 21.38], [1.054, 7.716, 18.053], [3.289, 6.163, 21.573], [10.663, 2.335, 17.83], [5.039, 5.049, 21.863], [1.538, -0.199, 21.849], [8.543, 6.488, 23.384], [8.81, 7.726, 18.241], [10.289, 0.92, 21.563], [2.066, 3.798, 17.462], [8.99, -0.145, 19.606], [9.203, 6.574, 13.03], [4.958, 4.813, 19.763], [5.037, 8.928, 23.321], [5.04, 6.488, 23.386], [4.823, 5.905, 15.661], [6.787, 8.892, 21.368], [5.038, 3.674, 23.332], [10.29, 6.166, 21.562], [5.037, 1.233, 23.378], [10.29, 8.894, 21.366], [6.79, 7.638, 22.954], [4.562, 9.614, 15.204], [7.02, 4.727, 17.514], [3.289, 8.889, 21.367], [8.687, 5.77, 17.861], [1.932, 5.917, 17.855], [9.278, 1.866, 15.797], [1.559, 6.24, 15.784], [1.538, 5.049, 21.862], [10.29, 7.636, 22.948], [1.54, 3.675, 23.334], [1.539, 1.232, 23.38], [0.835, 9.925, 14.447], [3.289, 7.638, 22.954], [3.288, 0.915, 21.562], [6.565, 9.468, 14.948], [5.898, 0.824, 18.206], [10.289, 2.382, 22.961], [6.789, 2.381, 22.96], [10.031, 9.809, 17.141], [10.431, 5.798, 14.389], [8.538, 3.674, 23.336], [8.76, 9.813, 14.712], [3.288, 3.639, 21.378], [4.852, -0.106, 19.543], [9.964, 7.579, 15.43], [5.038, -0.201, 21.848], [1.534, 6.487, 23.384], [6.789, 0.916, 21.565], [9.025, 1.036, 18.009], [3.351, 3.558, 19.316], [8.539, 1.232, 23.382], [2.976, 0.018, 18.61], [1.403, 9.898, 19.634], [5.264, 8.091, 16.622], [2.594, 1.77, 19.109], [1.538, 8.927, 23.32], [1.114, 8.491, 16.13], [8.539, -0.198, 21.848], [7.56, 2.099, 18.742], [7.742, 6.674, 16.089], [8.189, 8.632, 16.288], [3.289, 2.381, 22.958], [9.865, 1.033, 12.985], [7.474, -0.134, 17.316], [1.452, 5.159, 11.325], [5.086, 2.662, 18.482], [3.793, 6.496, 17.685], [0.708, 3.575, 17.697], [4.544, 0.293, 16.884], [10.473, 4.775, 17.737], [8.688, 3.087, 15.433], [10.174, 4.32, 12.624], [3.312, 6.557, 14.334], [9.424, 4.274, 15.27], [8.088, 2.682, 12.208], [6.69, 5.015, 15.423], [1.7, 5.886, 13.241], [7.541, 10.1, 14.221], [2.942, 8.377, 15.345], [0.599, 1.002, 15.853], [2.007, -0.139, 16.797], [4.688, 6.887, 16.733]]}, "run_times": ["melt and quench of 2 cells with the learned potential PET-MAD, 64 runs (164 atoms): 2,041 to 6,182 s each on 4 vCPUs (AMD EPYC, Intel Xeon).", "r²SCAN relaxation, 128 runs (164 atoms): 115 to 1,090 s each on 16 vCPUs (AMD EPYC, Intel Xeon).", "HSE06 single point, 4 runs (164 atoms): 442 to 849 s each on 16 vCPUs (AMD EPYC, Intel Xeon)."]}